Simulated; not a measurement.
{"step": "NH2* → NH* + H*", "face": "CoSi₂(110)", "about": "Part of a network of reactions for the thermal atomic layer deposition of CoSi2 on itself. The slab was cut from the crystal at rev-vdW-DF2's lattice (a = 5.349 Å), and is 7.6 Å thick, with its lowest 60% of atoms held and Co and Si outermost. In rev-vdW-DF2 its surface energy is 16% above that of the lowest face that was tried, (111), at chemical potentials midway between those of the film's equilibria with its two neighbouring solids. In rev-vdW-DF2's tests of this slab with Cl, CO and an adatom, a finer k-mesh than the energies' moved an energy of adsorption by up to 0.03 eV (1.8%), a wider cell (where the site was the same) by 0.02 eV (1.3%), and more held layers by 0.03 eV (1.8%), where the percentages are of those energies' mean size.", "method": "Plane-wave PAW DFT in our DFT code. rev-vdW-DF2 made the structures and vibrations, from starts that learned potentials proposed, and r²SCAN+rVV10, optB88-vdW and RPBE are single points on those structures. optB88-vdW is close kin to rev-vdW-DF2, so their agreement shows little, and RPBE has no dispersion, so it binds large fragments too weakly. A star marks what is adsorbed. Each fragment is alone in its cell on a clean face, where a film that grows is crowded and rough. Energies are electronic, with no zero-point energy unless they say so. The slab is Co30Si60, with its lowest 54 atoms held, in a cell of 1.21 nm² by 22.5 Å, with a dipole correction. Its k-mesh is 2×2 shifted for structures and 3×3 shifted for energies, which are extrapolated from a Gaussian smearing of 0.2 eV. Each energy had a search for lower electronic states. rev-vdW-DF2's also tested for a magnet, and the other methods have spin only where it found one. Wavenumbers are with the slab held still, so by the reduced mass the stretch of a bond to one of its atoms is too low, by up to about half where that atom is much the lighter. Reactants and products are each at their lowest found, and apart, from runs that aren't among those timed here. Atoms count as bonded within 1.22 times the sum of their covalent radii plus 0.1 Å, and hollows of different stacking aren't told apart.", "search": "The learned potential PET-MAD began 18 scans and 40 guesses with the bonds half made, and refined the lowest, which it also tried at 24 other places. Another learned potential climbed from 32 copies of the lowest tops. DFT tried 3 of the lowest paths, and a lower one may exist. Moves between sites and conformers are taken to be faster than the step. One calculator jumped between all these structures, which is the likely cause of any warning on its trajectory's energy.", "known_errors": ["Against 15 barriers of small molecules on Ru, Rh, Ir and NiAl, derived from measurements (three are those of functionals that match molecular beams, one of them RPBE), the mean absolute error was 0.41 eV (46% of the mean size) in rev-vdW-DF2, 0.50 (55%) in r²SCAN+rVV10, 0.35 (39%) in optB88-vdW and 0.16 (18%) in RPBE. On average rev-vdW-DF2 put the 7 from the gas 0.56 eV (77%) too low, the 5 splittings on the surface 0.29 eV (31%) too low and the 3 recombinations 0.28 eV (22%) too high. In rev-vdW-DF2, 29 differences between them of over 0.2 eV (0.87 on average) were 58% off, and 86% had the right sign. So rev-vdW-DF2 missed our pass mark (0.2 eV and 25%, with differences under 50% off and 85% right in sign). RPBE met it. Trends between faces are barely tested. No measured case had a halogen, a precursor or a large ligand, or was on Mo or a silicide.", "A random 162 steps were searched again on PET-MAD alone, about three times as hard and from another seed. In rev-vdW-DF2 its top was over 0.1 eV lower (about 14% of a typical barrier) in 24, and that much higher in 11. Only 10 of the lower ones were converged saddles that lead to the products, and those were at most 0.5 eV lower.", "As a test of the program alone, VASP made r²SCAN+rVV10 single points on the same structures for 1099 steps of smaller fragments without spin. Its barriers differed from our DFT code's by a mean 0.004 eV (0.6% of their mean size), and by at most 0.03."], "outcome": "The top is a saddle that was converged on DFT's forces, with a negative curvature along its mode. DFT relaxations from its two sides gave the structures before and after it. Those could stop at 0.05 eV/Å, so either may be a shelf and no true minimum.", "top_above_the_reactants_eV": {"rev-vdW-DF2": 1.17, "r²SCAN+rVV10": 1.23, "optB88-vdW": 1.21, "RPBE": 1.22, "range": "0.06 eV, 5% of their mean size (0.06 eV without RPBE)"}, "reaction_energy_eV": {"rev-vdW-DF2": 0.11, "r²SCAN+rVV10": 0.04, "optB88-vdW": 0.08, "RPBE": 0.18, "range": "0.14 eV, 137% of their mean size (0.07 eV without RPBE)", "signs": "agree"}, "rates": {"about": "By transition-state theory, at kT/h over the highest in free energy of the top and the two sides, with no tunnelling, diffusion or count of equivalent paths. Where two fragments meet, a constant is per site, and is to be multiplied by both coverages. The adsorbate's atoms vibrate harmonically on a rigid slab, with imaginary modes and those under 50 cm⁻¹ raised to that, which understates the entropy of what is loosely bound.", "°C": [200, 300, 400], "forward": {"rev-vdW-DF2_zero_point_change_to_the_top_eV": -0.2, "rev-vdW-DF2_prefactor_over_the_top_at_300_°C_per_s": "6.6e+12", "log10_rate_constant_per_s": {"rev-vdW-DF2": [2.5, 4.4, 5.7], "r²SCAN+rVV10": [1.8, 3.8, 5.2], "optB88-vdW": [2.1, 4.0, 5.4], "RPBE": [1.9, 3.9, 5.2], "range": [0.7, 0.6, 0.5], "range_without_RPBE": [0.7, 0.6, 0.5]}}, "backward": {"rev-vdW-DF2_zero_point_change_to_the_top_eV": -0.06, "rev-vdW-DF2_prefactor_over_the_top_at_300_°C_per_s": "7.5e+12", "log10_rate_constant_per_s": {"rev-vdW-DF2": [2.3, 4.1, 5.5], "r²SCAN+rVV10": [0.8, 2.9, 4.4], "optB88-vdW": [1.5, 3.5, 4.9], "RPBE": [2.3, 4.2, 5.5], "range": [1.5, 1.3, 1.1], "range_without_RPBE": [1.5, 1.2, 1.1]}}}, "in_rev-vdW-DF2": {"apart": {"NH2*": "N to 2 Si", "H*": "H to 1 Co and 1 Si", "NH*": "N to 2 Si"}, "along_the_path": {"before": {"eV_against_the_top_on_the_structures_mesh": -1.17, "parting_N1–H3_Å": 1.03, "bonded": "N to 2 Si"}, "top": {"eV_against_the_top_on_the_structures_mesh": 0.0, "parting_N1–H3_Å": 1.45, "bonded": "N to 2 Si"}, "after": {"eV_against_the_top_on_the_structures_mesh": -0.92, "parting_N1–H3_Å": 2.44, "bonded": "N to 2 Si; H to 1 Co and 1 Si"}}, "at_the_top": {"bonds_to_the_slab_Å": {"N1–Si(s)": [1.83, 1.84]}, "own_bonds_Å": {"N1–H2": 1.03}, "bader_charge_e": -1.17, "bader_charges_e": {"N1": -1.68, "H2": 0.39, "H3": 0.12}, "work_function_eV": {"clean": 5.09, "with_it": 4.77}, "largest_move_of_a_slab_atom_Å": 0.14, "wavenumbers_cm-1": "1444i 207 442 544 616 862 916 1106 3370", "structure_Å": "N1 0.00 0.00 1.10; H2 0.02 -0.18 2.11; H3 -1.15 0.84 0.84; Si(s) -1.05 -0.88 -0.11; Si(s) 1.47 0.21 0.01"}}, "run_times": ["a search for a fragment's poses with the learned potential PET-MAD (93 atoms): 185 s on 16 vCPUs (Intel Xeon).", "a search for a step's saddles with the learned potential PET-MAD (93 atoms): 1,019 s on 16 vCPUs (AMD EPYC).", "rev-vdW-DF2 search for a saddle and its ends in our DFT code, with the learned potential PET-MAD choosing the steps, 2 runs (93 atoms): 430 to 916 s each on 16 vCPUs (AMD EPYC, Intel Xeon).", "rev-vdW-DF2 relaxation of a slab in our DFT code (90 atoms): 25 s on 16 vCPUs (AMD EPYC).", "rev-vdW-DF2 single point on a slab in our DFT code, with a search for lower electronic states, 3 runs (90 to 93 atoms): 28 to 240 s each on 16 vCPUs (AMD EPYC).", "r²SCAN+rVV10 single point on a slab in our DFT code, with a search for lower electronic states, 2 runs (90 to 93 atoms): 166 to 234 s each on 16 vCPUs (AMD EPYC, Intel Xeon).", "optB88-vdW single point on a slab in our DFT code, with a search for lower electronic states, 2 runs (90 to 93 atoms): 46 to 55 s each on 16 vCPUs (Intel Xeon).", "RPBE single point on a slab in our DFT code, with a search for lower electronic states, 2 runs (90 to 93 atoms): 50 to 64 s each on 16 vCPUs (Intel Xeon).", "searches for saddles and their ends with a learned potential, and not DFT (93 atoms): 12 s on one shared H100.", "rev-vdW-DF2 force constants of an adsorbate by finite differences in our DFT code (93 atoms): 269 s on 16 vCPUs (AMD EPYC)."]}